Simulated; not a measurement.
{"formula": "Np2H2I3Cl", "space_group": "P3m1", "property": "band gap", "method": {"name": "HSE06, without phonons or spin–orbit coupling", "program": "dft", "known_error": "We have no test on such magnets, and in our tests on four magnetic dioxides of actinides HSE06 missed the measured gap by 0.3 eV on average."}, "notes": ["Spin–orbit coupling, which is left out, splits a partly filled f shell, and may change this gap markedly.", "The remaining notes are on the crystal's structure and ground state.", "A partly filled 5f shell has several states in r²SCAN, and a calculation can end in one that is up to 0.1 eV per atom above the lowest, with another gap and another ranking of the magnetic orders.", "The ground state's moments on neptunium are the spins alone, without the orbital moments that spin–orbit coupling brings. The real moments on neptunium, and their order, may be quite different, or they may vanish.", "r²SCAN puts the filled 5f levels of neptunium too high and the empty ones too low, so the real gap may be much wider than r²SCAN's, as it was by 1.5 to 2 eV in our tests of three dioxides.", "r²SCAN+rVV10 can choose the wrong magnetic order, or give one to a crystal that really has none."], "caution": "The crystal's structure or ground state is in some doubt; see the notes after the results.", "values": {"band_gap_eV": 2.57, "gap_type": "direct", "valence_top_at": "Γ", "conduction_bottom_at": "Γ", "least_direct_gap_eV": 2.57, "band_gap_with_spin_orbit_eV": null}, "structure": {"cell": {"a": 4.05, "c": 14.833}, "sites": [["Np", "1a", 0, 0, 0], ["Np", "1a", 0, 0, 0.4728], ["H", "1b", "1/3", "2/3", 0.4775], ["H", "1c", "2/3", "1/3", 1.0016], ["I", "1b", "1/3", "2/3", 0.1466], ["I", "1b", "1/3", "2/3", 0.853], ["I", "1c", "2/3", "1/3", 0.6208], ["Cl", "1c", "2/3", "1/3", 0.3592]], "relaxed_in": "r²SCAN+rVV10", "starting_structure": "a calculated one from the Open Quantum Materials Database"}, "ground_state": {"method": "r²SCAN+rVV10", "program": "dft", "energy_above_hull_meV_per_atom": 5, "band_gap_eV": 1.34, "band_gap_with_spin_orbit_eV": 1.14, "magnetic_order": "ferromagnetic", "kind_of_order_is_decided_in_this_method": false}, "notes_on_the_results": {"notes": ["Both edges belong to the majority spin.", "HSE06 with spin–orbit coupling isn't set up here for magnets. The change that the coupling makes in r²SCAN+rVV10 would leave a gap of 2.38 eV, but what it does to this partly filled shell there needn't hold in HSE06.", "The remaining notes are on the crystal's structure and ground state.", "The magnetic order is undecided, since the runs disagree on how the lowest states rank.", "The magnetic order is in doubt, since the runs that ranked the orders may have filled the orbitals differently.", "An earlier run with moments ended about 74 meV per atom below the ground state that is given, in a state of the electrons that the final runs didn't find again. So the crystal's energy is probably too high by about that, and the differences between its magnetic orders are in doubt."]}, "run_times": {"this_property": ["HSE06 single point with band energies, 2 runs (8 atoms, 36 k-points, bands at 3 k-points, spin-polarised): 84 s to 2.5 min each on 16 vCPUs (Intel Xeon).", "PBEsol+U single point, 3 runs (8 atoms, 16 k-points, spin-polarised): 14 to 97 s each on 4 vCPUs (Intel Xeon), summing to 2.5 min.", "PBEsol+U search for the lowest filling of the orbitals (8 atoms, 16 k-points, spin-polarised, light settings): 96 s on 4 vCPUs (Intel Xeon).", "Together these used 78 vCPU-minutes."]}}